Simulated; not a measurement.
{"formula": "Rb2BiNpSe4", "space_group": "P2/m", "property": "relaxed structure and formation energy", "method": {"name": "r²SCAN+rVV10", "program": "dft", "known_error": "On compounds of Pa to Cm in our tests, with or without rVV10, it missed over 50 measured formation enthalpies by 0.07 to 0.08 eV per atom and 147 volumes by 2.2% on average."}, "notes": ["A learned potential took the relaxation's first steps, and DFT finished it. No distortion of lower symmetry was looked for, except any that an order of spins or orbitals brings, so the crystal may be unstable against one.", "The values with spin–orbit coupling rest on a further run, with no atom moved and the spins started along c. All the others leave it out. With Pa to Cm we haven't tested the coupling's effect on the formation energy against measurement, and it can differ much between functionals and between programs.", "The hull is built from a list of measured and predicted phases of these elements, in the same method. Most of those were relaxed by a learned potential and then loosely by DFT, which in a few left the potential's cell as it was.", "In our tests the cohesive energies of Th to Cm missed by up to 1 eV per atom.", "Without spin–orbit coupling, which lowers free atoms of Tl, Pb, Bi and Po, the cohesive energy is too high.", "A label such as Rb1 counts that element's sites, in the structure's order.", "The formation energy is relative to bcc Rb, rhombohedral Bi, α-Np and trigonal Se.", "Our list of phases has no other structure of this formula, so none was compared.", "A partly filled 5f shell has several states in r²SCAN, and a calculation can end in one that is up to 0.1 eV per atom above the lowest, with another gap and another ranking of the magnetic orders.", "The moments on neptunium are the spins alone, without the orbital moment, which opposes the spin and is usually as large or larger. The real moments on neptunium, and their order, may be quite different, or they may vanish.", "Neptunium has no stable isotope, so this crystal is radioactive.", "Its band edges weren't searched for again with spin–orbit coupling, so its gap with that may be too wide. Its two gaps alone don't show whether spin–orbit coupling has inverted the bands.", "With spin–orbit coupling a gap in r²SCAN+rVV10 is usually too narrow, unless the bands are inverted, so it needn't be nearer the real one than the gap without.", "r²SCAN+rVV10 can choose the wrong magnetic order, or give one to a crystal that really has none."], "structure": {"cell": {"a": 7.485, "b": 4.313, "c": 8.287, "beta": 107.48}, "sites": [["Rb", "1a", 0, 0, 0], ["Rb", "1e", 0.5, 0.5, 0], ["Bi", "1f", 0, 0.5, 0.5], ["Np", "1g", 0.5, 0, 0.5], ["Se", "2m", 0.2355, 0, 0.7049], ["Se", "2n", 0.2668, 0.5, 0.2977]], "relaxed_in": "r²SCAN+rVV10", "before_relaxation": {"source": "a calculated one from the Alexandria database", "space_group": "P2/m", "cell": {"a": 7.551, "b": 4.359, "c": 8.368, "beta": 107.52}, "sites": [["Rb", "1a", 0, 0, 0], ["Rb", "1e", 0.5, 0.5, 0], ["Bi", "1f", 0, 0.5, 0.5], ["Np", "1g", 0.5, 0, 0.5], ["Se", "2m", 0.2382, 0, 0.7007], ["Se", "2n", 0.2738, 0.5, 0.3027]]}}, "values": {"formation_energy_eV_per_atom": -1.356, "energy_above_hull_meV_per_atom": 0, "cohesive_energy_eV_per_atom": 3.85, "band_gap_eV": 1.04, "gap_is_direct": true, "least_direct_gap_eV": 1.04, "density_g_per_cm3": 6.07, "volume_Å3_per_atom": 31.89, "magnetic_order": "antiferromagnetic", "kind_of_order_is_decided_in_this_method": null, "net_moment_μB_per_formula_unit": 0.0, "formation_energy_with_spin_orbit_eV_per_atom": -1.291, "band_gap_with_spin_orbit_eV": 0.32, "dimensions_of_bonding": 3, "is_polar": false, "nearest_neighbours_Å": {"Np–Se": 2.96, "Bi–Se": 2.97, "Rb–Se": 3.41}, "neighbours": {"Rb1": "6 Se (2 at 3.42 and 4 at 3.43 Å) [RbSe₆ octahedron, angles 78 to 102°]", "Rb2": "6 Se (4 at 3.41 and 2 at 3.42 Å) [RbSe₆ octahedron, angles 78 to 102°]", "Bi": "6 Se at 2.97 Å [BiSe₆ octahedron, angles 86 to 94°]", "Np": "6 Se (4 at 2.96 and 2 at 2.97 Å) [NpSe₆ octahedron, angles 86 to 94°]", "Se1": "1 Np at 2.97 Å, 2 Bi at 2.97 Å and 3 Rb (2 at 3.41 and 1 at 3.42 Å)", "Se2": "2 Np at 2.96 Å, 1 Bi at 2.97 Å and 3 Rb (1 at 3.42 and 2 at 3.43 Å)"}, "lowest_mixture_of_other_formulas": [{"formula": "RbBiSe2", "space_group": "R-3m", "share_of_atoms": 0.5, "formation_energy_eV_per_atom": -0.917, "structure_is_by_analogy": true}, {"formula": "RbNpSe2", "space_group": "R-3m", "share_of_atoms": 0.5, "formation_energy_eV_per_atom": -1.794, "structure_is_from": "Alexandria"}], "energy_above_that_mixture_meV_per_atom": -1}, "notes_on_the_results": {"notes": ["Through its 6 Se, Bi shares edges with 2 Bi and 4 Np. Through its 6 Se, Np shares edges with 4 Bi and 2 Np. That count leaves out Rb.", "Its gap is called direct or indirect in the zone of the magnetic cell, which is 4 times as large as the crystal's primitive cell and folds its bands. r²SCAN puts the filled 5f levels of neptunium too high and the empty ones too low, so the real gap may be much wider than r²SCAN's.", "A run with spin–orbit coupling can settle in several states, so it was started both afresh and from the saved density of a run without the coupling. The two ended 2 meV per Np atom apart, which is too close to rank. The values with the coupling are those of the start from the density, and the fresh start had a gap of 0.43 eV. These starts can't rule out a still lower state. Each run that read the density was on the DFT code, and its time includes a repeat of the run that saved it.", "The runs that ranked the magnetic orders may have filled the f orbitals differently. Another order may be as low or lower, so the one that is given isn't established."]}, "run_times": {"relaxation_and_ground_state": ["The learned potential PET-OMat, first guess at the structure, which DFT may not use (8 atoms): 7 s on 4 vCPUs (AMD EPYC).", "r²SCAN+rVV10 single point, 6 runs (8 atoms, spin-polarised): from 48 s (72 k-points, light settings) to 5.8 min (36 k-points) on 4 vCPUs (Intel Xeon), summing to 10 min.", "r²SCAN+rVV10 single point, 18 runs (spin-polarised): from 17 s (8 atoms, 96 k-points, light settings) to 30 min (32 atoms, 48 k-points) on 16 vCPUs (Intel Xeon), summing to 2.0 h.", "r²SCAN+rVV10 relaxation, with its SCF unconverged, 2 runs (spin-polarised): 1.8 min (8 atoms, 72 k-points) and 7.2 min (32 atoms, 9 k-points) on 16 vCPUs.", "r²SCAN+rVV10 relaxation, 2 runs (spin-polarised): 5.8 min (8 atoms, 72 k-points, 6 steps) and 16 min (32 atoms, 9 k-points, 4 steps) on 16 vCPUs (Intel Xeon).", "r²SCAN+rVV10 single point with band energies, 3 runs (32 atoms, spin-polarised): from 9.9 min (9 k-points, bands at 8 k-points) to 33 min (48 k-points, bands at 35 k-points) on 16 vCPUs (Intel Xeon), summing to 70 min.", "r²SCAN+rVV10+SOC single point with band energies, 2 runs (32 atoms, 9 k-points, bands at 8 k-points): 22 to 39 min each on 16 vCPUs (Intel Xeon).", "Together these used 76 vCPU-hours."]}}